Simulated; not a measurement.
{"formula": "Ba2Ca2Mg15", "space_group": "R-3m", "property": "electric field gradients and quadrupole couplings", "method": {"name": "r²SCAN", "program": "dft", "known_error": "In our tests on 74 crystals, 83 quadrupole couplings of various elements lay typically 10% from the measured ones, and within 25% four times in five, though small ones can be far off."}, "notes": ["The gradients are for atoms at rest. Vzz is the tensor's principal value of largest size. A coupling is the size of eQVzz/h, for the isotope's tabulated quadrupole moment Q (Stone, IAEA, INDC(NDS)-0833, 2021). A site's number counts its element's sites in the structure's order."], "caution": "Some of these results are doubtful; see the notes after them.", "values": {"sites": {"Ba": {"Vzz_1e21_V_per_m2": 1.83, "asymmetry": 0.0, "isotope": "137Ba", "quadrupole_coupling_size_MHz": 10.4, "highest_NQR_line_MHz": 5.21}, "Ca": {"Vzz_1e21_V_per_m2": 4.37, "asymmetry": 0.0, "isotope": "43Ca", "quadrupole_coupling_size_MHz": 4.31, "highest_NQR_line_MHz": 0.924}, "Mg1": {"Vzz_1e21_V_per_m2": -0.24, "asymmetry": 0.53, "Vzz_axis": "at 77° to its shortest bond (to Mg)", "isotope": "25Mg", "quadrupole_coupling_size_MHz": 1.14, "highest_NQR_line_MHz": 0.327}, "Mg2": {"Vzz_1e21_V_per_m2": -0.38, "asymmetry": 0.25, "Vzz_axis": "at 25° to its shortest bond (to Mg)", "isotope": "25Mg", "quadrupole_coupling_size_MHz": 1.84, "highest_NQR_line_MHz": 0.545}, "Mg3": {"Vzz_1e21_V_per_m2": 0.36, "asymmetry": 0.63, "Vzz_axis": "at 78° to its shortest bond (to Mg)", "isotope": "25Mg", "quadrupole_coupling_size_MHz": 1.75, "highest_NQR_line_MHz": 0.493}}}, "structure": {"cell": {"a": 10.94, "c": 15.622}, "sites": [["Ba", "6c", 0, 0, 0.3437], ["Ca", "6c", 0, 0, 0.1039], ["Mg", "9d", 0.5, 0, 0.5], ["Mg", "18f", 0.2979, 0, 0], ["Mg", "18h", 0.1637, 0.8363, 0.4866]], "relaxed_in": "r²SCAN", "starting_structure": "a calculated one from the Alexandria database"}, "ground_state": {"method": "r²SCAN", "program": "dft", "energy_above_hull_meV_per_atom": 35, "magnetic_order": "none"}, "notes_on_the_results": {"notes": ["At Mg1, a coarser mesh of k-points changes the gradient by 18%.", "At Mg2, a coarser mesh of k-points changes the gradient by 6%.", "At Mg3, a coarser mesh of k-points changes the gradient by 6%.", "At Ba and Ca, a coarser mesh of k-points may change the gradient by up to a quarter, or by 0.04 × 10²¹ V/m² where it is small."]}, "run_times": {"this_property": ["r²SCAN single point with electric field gradients, 2 runs (19 atoms): 8 s (175 k-points) and 23 s (400 k-points) on 16 vCPUs."]}}